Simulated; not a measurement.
{"formula": "CaIn2O4", "space_group": "Fd-3m", "property": "surface energy and band edges", "of": {"face": "(3 1 1)", "terminations": ["3 O, with O at 0.29 Å beneath it as cut", "In, with 3 O at 0.61 Å beneath it as cut"]}, "method": {"name": "r²SCAN on a slab", "program": "dft"}, "notes": ["The cut breaks 12.6 In–O (2.20 Å) and 2.8 Ca–O (2.23 Å) bonds per nm², for the two new faces together.", "The slab's two sides differ, so its energy and stress are their means, and any pair of numbers is in the order of the terminations.", "The slab is bare and stoichiometric. A learned potential (PET-OMat) chose its cut.", "The remaining notes are on the crystal's structure and ground state.", "The gap in r²SCAN is typically 20 to 30% too narrow, by our tests."], "caution": "Some of these results are doubtful; see the notes after them.", "structure": {"origin_choice": 2, "cell": {"a": 9.28}, "sites": [["Ca", "8a", 0.125, 0.125, 0.125], ["In", "16d", 0.5, 0.5, 0.5], ["O", "32e", 0.264, 0.264, 0.264]], "relaxed_in": "r²SCAN", "starting_structure": "a calculated one from the Materials Project", "slab": {"atoms": 84, "thickness_A": 16.8, "surface_cell": {"a": 6.56, "b": 11.37, "gamma": 106.8}}}, "values": {"mean_surface_energy_J_per_m2": null, "ionisation_energy_eV": null, "electron_affinity_eV": null}, "ground_state": {"method": "r²SCAN", "program": "dft", "energy_above_hull_meV_per_atom": 16, "magnetic_order": "none"}, "notes_on_the_results": {"notes": ["As cut, the slab has an electric field inside, from a polar cut or from charge that passes between its sides, and it wasn't relaxed. Another termination of this face needn't have one. Such a field tilts a slab's levels, and makes its energy depend on its thickness. So its figures are unreliable, and none is given as a value.", "The remaining notes are on the crystal's structure and ground state.", "The crystal lies 16 meV per atom above another structure of this formula, one built by analogy with a form of SrIn₂O₄, in space group Pnma."], "on_the_method": {"known_error": "None applies, since it gives no value."}}, "run_times": {"this_property": ["The learned potential PET-OMat, first guess at the structure, which DFT may not use (14 atoms): 10 s on 4 vCPUs (Intel Xeon).", "The learned potential PET-OMat, screening and relaxations of candidate slabs, 4 runs (at most 128 atoms): from 76 s (1 face) to 11 min (7 faces) on 16 vCPUs (AMD EPYC), summing to 22 min.", "r²SCAN single point, 18 runs: from 16 s (84 atoms, 2 k-points, cell with vacuum) to 6.4 min (112 atoms, 30 k-points, cell with vacuum) on 16 vCPUs (AMD EPYC), summing to 37 min.", "r²SCAN single point, 5 runs (14 atoms): from 10 s (72 k-points) to 2.5 min (1,080 k-points) on 4 vCPUs (AMD EPYC), summing to 5.5 min.", "r²SCAN single point, 2 runs (28 atoms): 12 s (54 k-points) and 13 s (48 k-points) on 4 vCPUs.", "r²SCAN single point (84 atoms, 8 k-points, cell with vacuum): 4 s on one H100 GPU.", "r²SCAN single point, 3 runs: from 55 s (112 atoms, 9 k-points, cell with vacuum) to 59 s (28 atoms, 117 k-points) on 16 vCPUs, summing to 2.8 min.", "r²SCAN relaxation in a fixed cell, 2 runs (cell with vacuum): 61 s (84 atoms, 6 k-points, 4 steps) and 2.1 min (112 atoms, 4 k-points, 6 steps) on 16 vCPUs.", "r²SCAN relaxation in a fixed cell (84 atoms, 4 k-points, cell with vacuum, 5 steps): 98 s on 4 vCPUs (AMD EPYC 9R45).", "r²SCAN relaxation in a fixed cell, 3 runs (cell with vacuum): from 84 s (140 atoms, 4 k-points, 5 steps) to 2.7 min (168 atoms, 4 k-points, 6 steps) on 16 vCPUs (AMD EPYC), summing to 6.1 min.", "r²SCAN single point with band energies, 3 runs (cell with vacuum): from 3.9 min (140 atoms, 9 k-points, bands at 12 k-points) to 5.9 min (168 atoms, 9 k-points, bands at 14 k-points) on 16 vCPUs (AMD EPYC), summing to 15 min.", "r²SCAN single point with band energies (14 atoms, 4×4×4 k-mesh, bands at 1 k-point): 8 s on 4 vCPUs (AMD EPYC).", "HSE06 single point with band energies (14 atoms, 4×4×4 k-mesh, bands at 1 k-point): 23 s on 16 vCPUs (Intel Xeon).", "HSE06 single point, 3 runs (cell with vacuum): from 82 s (84 atoms, 2 k-points) to 6.6 min (112 atoms, 4 k-points) on 16 vCPUs (AMD EPYC), summing to 10 min.", "Together these used 26 vCPU-hours and 4 s of an H100.", "These runs were for 8 cuts of its faces together."]}}